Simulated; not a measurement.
{"formula": "C2H8Li2N10O3", "space_group": "P-1", "property": "spin–orbit splittings at the band edges", "method": {"name": "r²SCAN with spin–orbit coupling", "program": "dft", "known_error": "In our tests on 11 semiconductors with no atom heavier than tellurium, r²SCAN's split-off energies were typically 5% under the measured ones (in Carrier and Wei, arXiv:cond-mat/0403409), while its gaps are usually too narrow, and its spin splittings have had only one test against measurement (Sakano et al., arXiv:1205.3005)."}, "notes": ["The bands, and so the gap, were made self-consistent with spin–orbit coupling, with no atom moved.", "The crystal has an inversion, which with time reversal keeps every level twofold, so no band's spins are split.", "Coordinates of k are in the reciprocal axes of the conventional cell.", "The remaining notes are on the crystal's structure and ground state.", "The gap in r²SCAN+rVV10 is typically 20 to 30% too narrow, by our tests."], "structure": {"cell": {"a": 6.665, "b": 7.668, "c": 9.929, "alpha": 83.77, "beta": 75.39, "gamma": 66.39}, "sites": [["Li", "2i", 0.0121, 0.361, 0.4263], ["Li", "2i", 0.071, 0.8625, 0.1663], ["C", "2i", 0.2975, 0.1493, 0.1122], ["C", "2i", 0.3192, 0.9457, 0.439], ["O", "2i", 0.1404, 0.5644, 0.7209], ["O", "2i", 0.2213, 0.488, 0.4188], ["O", "2i", 0.321, 0.6122, 0.1452], ["N", "2i", 0.1206, 0.1645, 0.9586], ["N", "2i", 0.1362, 0.0469, 0.6412], ["N", "2i", 0.1587, 0.0993, 0.5068], ["N", "2i", 0.1786, 0.067, 0.0734], ["N", "2i", 0.1996, 0.297, 0.9312], ["N", "2i", 0.2754, 0.8709, 0.6521], ["N", "2i", 0.3155, 0.2923, 0.0258], ["N", "2i", 0.3805, 0.1052, 0.229], ["N", "2i", 0.3922, 0.9326, 0.2958], ["N", "2i", 0.3958, 0.8021, 0.5252], ["H", "2i", 0.1513, 0.4771, 0.8014], ["H", "2i", 0.1977, 0.6582, 0.7341], ["H", "2i", 0.2752, 0.5398, 0.3295], ["H", "2i", 0.3113, 0.5099, 0.0987], ["H", "2i", 0.3568, 0.4, 0.4507], ["H", "2i", 0.4463, 0.6407, 0.0861], ["H", "2i", 0.5074, 0.1458, 0.2328], ["H", "2i", 0.4563, 0.1765, 0.7358]], "relaxed_in": "r²SCAN+rVV10", "starting_structure": "a measured one from the Crystallography Open Database"}, "values": {"r²SCAN_gap_without_the_coupling_eV": 4.14, "r²SCAN_gap_with_the_coupling_eV": 4.14, "valence_top_at": "near k = (0.12, 0.37, −0.21)", "conduction_bottom_at": "zone-boundary point k = (0.5, 0, 0.5)", "valence_spin_splitting_meV": 0, "valence_spin_splitting_coefficient_α_eV_Å": 0, "conduction_spin_splitting_meV": 0, "conduction_spin_splitting_coefficient_α_eV_Å": 0}, "ground_state": {"method": "r²SCAN+rVV10", "program": "dft", "energy_above_hull_meV_per_atom": 210, "magnetic_order": "none"}, "notes_on_the_results": {"notes": ["Without the coupling, neither edge is a threefold level that lies clear of the other bands, so no split-off energy is given."]}, "run_times": {"this_property": ["r²SCAN single point, 2 runs (50 atoms): 9 s (24 k-points) and 19 s (90 k-points) on 16 vCPUs (AMD EPYC).", "r²SCAN single point with band energies, 3 runs (50 atoms, 24 k-points): from 13 s (bands at 30 k-points) to 23 s (bands at 114 k-points) on 16 vCPUs (AMD EPYC), summing to 56 s.", "r²SCAN+SOC single point with band energies (50 atoms, 24 k-points, with a search for the band edges over many further k-points): 32 s on 16 vCPUs (AMD EPYC).", "Together these used 31 vCPU-minutes."]}}